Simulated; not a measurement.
{"series": "Ions by the loss of X from Ta(O)X2, in the gas", "what_changes": "the ligand X", "about": "These values are gathered from the members' own records, and the series may have further members that aren't given here. A pair of members is compared in the methods that have both. The methods disagree on it if two put it in opposite orders, each by more than any stated margin, and it's otherwise too close to tell if one is within that margin. Signs are counted likewise. A percentage is null where the mean size is within the margin. Agreement between methods doesn't show that they're right.", "quantities": [{"quantity": "the threshold at 0 K of dissociative attachment, with the electron on what is lost, in eV", "methods_and_checks": ["A threshold is the least energy that an electron has to bring for the parts at rest, with no barrier or resonance calculated, and a negative one means that the step gives out energy. Single points in PySCF, in a triple-zeta basis with diffuse functions (quadruple zeta for CCSD(T)), on ωB97X-D3(BJ) structures, with a shared spin–orbit shift and, unless the value is vertical, zero-point energy. A member may never have been made. Each ion has the lowest form that any start reached. Other isomers weren't searched for, and may lie lower. Thresholds of attachment aren't checked against measurements."], "members": [{"member": "e⁻ + Ta(O)H2 → Ta(O)H + H⁻ (X = H)", "note": "The singlet of Ta(O)H lies too close to its triplet to be sure of its spin.", "ωB97M-V": 2.56, "PBE0-D3(BJ)": 2.56, "r²SCAN-D4": 2.54, "B2GP-PLYP-D3(BJ)": 2.74, "CCSD(T)": 2.58}, {"member": "e⁻ + Ta(O)Me2 → Ta(O)Me + CH3⁻ (X = Me)", "note": "In ωB97M-V, Ta(O)Me is a mixture of spins (⟨S²⟩ is 0.50, against 0.00 for a pure singlet), and no energy is corrected for that.", "ωB97M-V": 3.32, "PBE0-D3(BJ)": 3.43, "r²SCAN-D4": 3.38, "B2GP-PLYP-D3(BJ)": 3.4, "CCSD(T)": 3.23}, {"member": "e⁻ + TaOF2 → TaOF + F⁻ (X = F)", "note": "In ωB97M-V, TaOF is a mixture of spins (⟨S²⟩ is 0.41, against 0.00 for a pure singlet), and no energy is corrected for that.", "ωB97M-V": 3.32, "PBE0-D3(BJ)": 3.41, "r²SCAN-D4": 3.52, "B2GP-PLYP-D3(BJ)": 3.38, "CCSD(T)": 3.3}, {"member": "e⁻ + TaOCl2 → TaOCl + Cl⁻ (X = Cl)", "note": "The methods disagree on the spin of TaOCl: the triplet is lower in PBE0-D3(BJ), by up to 0.03 eV. The relaxed TaOCl is taken as the singlet in every method. In ωB97M-V, TaOCl is a mixture of spins (⟨S²⟩ is 0.64, against 0.00 for a pure singlet), and no energy is corrected for that. Its own record has more doubts.", "ωB97M-V": 1.72, "PBE0-D3(BJ)": 1.8, "r²SCAN-D4": 1.84, "B2GP-PLYP-D3(BJ)": 1.86, "CCSD(T)": 1.77}, {"member": "e⁻ + TaOBr2 → TaOBr + Br⁻ (X = Br)", "note": "The methods disagree on the spin of TaOBr: the singlet is lower in ωB97M-V, by up to 0.04 eV. The relaxed TaOBr is taken as the triplet in every method.", "ωB97M-V": 1.3, "PBE0-D3(BJ)": 1.28, "r²SCAN-D4": 1.33, "B2GP-PLYP-D3(BJ)": 1.43, "CCSD(T)": 1.33}, {"member": "e⁻ + TaOI2 → TaOI + I⁻ (X = I)", "note": "The singlet of TaOI lies too close to its triplet to be sure of its spin.", "ωB97M-V": 0.78, "PBE0-D3(BJ)": 0.8, "r²SCAN-D4": 0.82, "B2GP-PLYP-D3(BJ)": 1.02, "CCSD(T)": 0.85}, {"member": "e⁻ + TaO(NH2)2 → TaO(NH2) + NH2⁻ (X = NH2, amido)", "note": "In ωB97M-V, TaO(NH2) is a mixture of spins (⟨S²⟩ is 0.21, against 0.00 for a pure singlet), and no energy is corrected for that.", "ωB97M-V": 3.94, "PBE0-D3(BJ)": 4.07, "r²SCAN-D4": 4.11, "B2GP-PLYP-D3(BJ)": 4.04, "CCSD(T)": 3.78}, {"member": "e⁻ + TaO(OH)2 → TaO(OH) + OH⁻ (X = OH, hydroxo)", "note": "In ωB97M-V, TaO(OH) is a mixture of spins (⟨S²⟩ is 0.28, against 0.00 for a pure singlet), and no energy is corrected for that.", "ωB97M-V": 3.81, "PBE0-D3(BJ)": 3.91, "r²SCAN-D4": 3.98, "B2GP-PLYP-D3(BJ)": 3.87, "CCSD(T)": 3.69}, {"member": "e⁻ + TaO(OMe)2 → TaO(OMe) + OCH3⁻ (X = OMe, methoxo)", "note": "In ωB97M-V, TaO(OMe) is a mixture of spins (⟨S²⟩ is 0.18, against 0.00 for a pure singlet), and no energy is corrected for that.", "ωB97M-V": 3.49, "PBE0-D3(BJ)": 3.55, "r²SCAN-D4": 3.6, "B2GP-PLYP-D3(BJ)": 3.65, "CCSD(T)": 3.42}], "agreement": {"margin": 0.05, "all methods": {"on_each_member's_sign": {"agree": 9, "disagree": 0}, "on_each_pair's_order": {"agree": 35, "disagree": 0, "too_close_to_tell": 1}}, "PBE0-D3(BJ) against ωB97M-V": {"on_each_member's_sign": {"agree": 9, "disagree": 0}, "on_each_pair's_order": {"agree": 35, "disagree": 0, "too_close_to_tell": 1}, "mean_difference": 0.0633, "mean_absolute_difference_as_percent_of_the_mean_size": 2.5, "mean_absolute_difference_in_changes_between_members_as_percent_of_their_mean_size": 4.6}, "r²SCAN-D4 against ωB97M-V": {"on_each_member's_sign": {"agree": 9, "disagree": 0}, "on_each_pair's_order": {"agree": 35, "disagree": 0, "too_close_to_tell": 1}, "mean_difference": 0.0978, "mean_absolute_difference_as_percent_of_the_mean_size": 3.8, "mean_absolute_difference_in_changes_between_members_as_percent_of_their_mean_size": 6.6}, "B2GP-PLYP-D3(BJ) against ωB97M-V": {"on_each_member's_sign": {"agree": 9, "disagree": 0}, "on_each_pair's_order": {"agree": 35, "disagree": 0, "too_close_to_tell": 1}, "mean_difference": 0.128, "mean_absolute_difference_as_percent_of_the_mean_size": 4.7, "mean_absolute_difference_in_changes_between_members_as_percent_of_their_mean_size": 5.2}, "CCSD(T) against ωB97M-V": {"on_each_member's_sign": {"agree": 9, "disagree": 0}, "on_each_pair's_order": {"agree": 35, "disagree": 0, "too_close_to_tell": 1}, "mean_difference": -0.0322, "mean_absolute_difference_as_percent_of_the_mean_size": 2.6, "mean_absolute_difference_in_changes_between_members_as_percent_of_their_mean_size": 7.2}}}, {"quantity": "the threshold at 0 K of dissociative ionisation, in eV", "methods_and_checks": ["A threshold is the least energy that an electron has to bring for the parts at rest, with no barrier or resonance calculated, and a negative one means that the step gives out energy. Single points in PySCF, in a triple-zeta basis with diffuse functions (quadruple zeta for CCSD(T)), on ωB97X-D3(BJ) structures, with a shared spin–orbit shift and, unless the value is vertical, zero-point energy. A member may never have been made. Each ion has the lowest form that any start reached. Other isomers weren't searched for, and may lie lower. The check that follows covers only the members that are marked as within it. On 16 measured thresholds of dissociative ionisation (of halomethanes, three hydrides and three carbonyls), ωB97M-V is off by a mean of 0.25 eV (2.1%), which passes the limit of 3% that was set beforehand, as do its trends."], "members": [{"member": "e⁻ + Ta(O)H2 → Ta(O)H⁺ + H + 2 e⁻ (X = H)", "note": "The quartet of Ta(O)H⁺ lies too close to its doublet to be sure of its spin.", "ωB97M-V": 11.06, "PBE0-D3(BJ)": 10.96, "r²SCAN-D4": 11.06, "B2GP-PLYP-D3(BJ)": 10.86, "CCSD(T)": 10.94}, {"member": "e⁻ + Ta(O)Me2 → Ta(O)Me⁺ + CH3 + 2 e⁻ (X = Me)", "ωB97M-V": 10.74, "PBE0-D3(BJ)": 10.63, "r²SCAN-D4": 10.54, "B2GP-PLYP-D3(BJ)": 10.54, "CCSD(T)": 10.6}, {"member": "e⁻ + TaOF2 → TaOF⁺ + F + 2 e⁻ (X = F)", "ωB97M-V": 14.88, "PBE0-D3(BJ)": 14.75, "r²SCAN-D4": 14.9, "B2GP-PLYP-D3(BJ)": 14.78, "CCSD(T)": 14.81}, {"member": "e⁻ + TaOCl2 → TaOCl⁺ + Cl + 2 e⁻ (X = Cl)", "ωB97M-V": 13.22, "PBE0-D3(BJ)": 13.15, "r²SCAN-D4": 13.23, "B2GP-PLYP-D3(BJ)": 13.12, "CCSD(T)": 13.14}, {"member": "e⁻ + TaOBr2 → TaOBr⁺ + Br + 2 e⁻ (X = Br)", "ωB97M-V": 12.39, "PBE0-D3(BJ)": 12.39, "r²SCAN-D4": 12.48, "B2GP-PLYP-D3(BJ)": 12.39, "CCSD(T)": 12.38}, {"member": "e⁻ + TaOI2 → TaOI⁺ + I + 2 e⁻ (X = I)", "ωB97M-V": 11.45, "PBE0-D3(BJ)": 11.47, "r²SCAN-D4": 11.5, "B2GP-PLYP-D3(BJ)": 11.48, "CCSD(T)": 11.4}, {"member": "e⁻ + TaO(NH2)2 → TaO(NH2)⁺ + NH2 + 2 e⁻ (X = NH2, amido)", "ωB97M-V": 11.89, "PBE0-D3(BJ)": 11.73, "r²SCAN-D4": 11.7, "B2GP-PLYP-D3(BJ)": 11.73, "CCSD(T)": 11.78}, {"member": "e⁻ + TaO(OH)2 → TaO(OH)⁺ + OH + 2 e⁻ (X = OH, hydroxo)", "ωB97M-V": 13.16, "PBE0-D3(BJ)": 13.0, "r²SCAN-D4": 13.05, "B2GP-PLYP-D3(BJ)": 13.04, "CCSD(T)": 13.1}, {"member": "e⁻ + TaO(OMe)2 → TaO(OMe)⁺ + OCH3 + 2 e⁻ (X = OMe, methoxo)", "ωB97M-V": 12.31, "PBE0-D3(BJ)": 12.1, "r²SCAN-D4": 12.1, "B2GP-PLYP-D3(BJ)": 12.23, "CCSD(T)": 12.3}], "agreement": {"margin": 0.05, "all methods": {"on_each_member's_sign": {"agree": 9, "disagree": 0}, "on_each_pair's_order": {"agree": 35, "disagree": 0, "too_close_to_tell": 1}}, "PBE0-D3(BJ) against ωB97M-V": {"on_each_member's_sign": {"agree": 9, "disagree": 0}, "on_each_pair's_order": {"agree": 36, "disagree": 0}, "mean_difference": -0.102, "mean_absolute_difference_as_percent_of_the_mean_size": 0.9, "mean_absolute_difference_in_changes_between_members_as_percent_of_their_mean_size": 6.0}, "r²SCAN-D4 against ωB97M-V": {"on_each_member's_sign": {"agree": 9, "disagree": 0}, "on_each_pair's_order": {"agree": 36, "disagree": 0}, "mean_difference": -0.06, "mean_absolute_difference_as_percent_of_the_mean_size": 0.8, "mean_absolute_difference_in_changes_between_members_as_percent_of_their_mean_size": 9.2}, "B2GP-PLYP-D3(BJ) against ωB97M-V": {"on_each_member's_sign": {"agree": 9, "disagree": 0}, "on_each_pair's_order": {"agree": 36, "disagree": 0}, "mean_difference": -0.103, "mean_absolute_difference_as_percent_of_the_mean_size": 0.9, "mean_absolute_difference_in_changes_between_members_as_percent_of_their_mean_size": 6.3}, "CCSD(T) against ωB97M-V": {"on_each_member's_sign": {"agree": 9, "disagree": 0}, "on_each_pair's_order": {"agree": 35, "disagree": 0, "too_close_to_tell": 1}, "mean_difference": -0.0722, "mean_absolute_difference_as_percent_of_the_mean_size": 0.6, "mean_absolute_difference_in_changes_between_members_as_percent_of_their_mean_size": 3.7}}}, {"quantity": "the threshold at 0 K of dissociative attachment, with the electron on what remains, in eV", "methods_and_checks": ["A threshold is the least energy that an electron has to bring for the parts at rest, with no barrier or resonance calculated, and a negative one means that the step gives out energy. Single points in PySCF, in a triple-zeta basis with diffuse functions (quadruple zeta for CCSD(T)), on ωB97X-D3(BJ) structures, with a shared spin–orbit shift and, unless the value is vertical, zero-point energy. A member may never have been made. Each ion has the lowest form that any start reached. Other isomers weren't searched for, and may lie lower. Thresholds of attachment aren't checked against measurements."], "members": [{"member": "e⁻ + Ta(O)H2 → Ta(O)H⁻ + H (X = H)", "note": "In the reference determinant of CCSD(T), Ta(O)H⁻ is a mixture of spins (⟨S²⟩ is 1.00, against 0.75 for a pure doublet), which makes CCSD(T) and B2GP-PLYP-D3(BJ) less sure.", "ωB97M-V": 1.96, "PBE0-D3(BJ)": 1.92, "r²SCAN-D4": 2.03, "B2GP-PLYP-D3(BJ)": 2.03, "CCSD(T)": 1.81}, {"member": "e⁻ + Ta(O)Me2 → Ta(O)Me⁻ + CH3 (X = Me)", "ωB97M-V": 2.13, "PBE0-D3(BJ)": 2.19, "r²SCAN-D4": 2.1, "B2GP-PLYP-D3(BJ)": 2.14, "CCSD(T)": 1.94}, {"member": "e⁻ + TaOF2 → TaOF⁻ + F (X = F)", "ωB97M-V": 4.98, "PBE0-D3(BJ)": 5.04, "r²SCAN-D4": 5.25, "B2GP-PLYP-D3(BJ)": 5.08, "CCSD(T)": 4.95}, {"member": "e⁻ + TaOCl2 → TaOCl⁻ + Cl (X = Cl)", "ωB97M-V": 3.36, "PBE0-D3(BJ)": 3.49, "r²SCAN-D4": 3.58, "B2GP-PLYP-D3(BJ)": 3.47, "CCSD(T)": 3.3}, {"member": "e⁻ + TaOBr2 → TaOBr⁻ + Br (X = Br)", "note": "The spin–orbit shift, which is only rough for a transition metal's ions, is 0.32 eV for this value.", "ωB97M-V": 2.57, "PBE0-D3(BJ)": 2.8, "r²SCAN-D4": 2.88, "B2GP-PLYP-D3(BJ)": 2.81, "CCSD(T)": 2.58}, {"member": "e⁻ + TaOI2 → TaOI⁻ + I (X = I)", "note": "The spin–orbit shift, which is only rough for a transition metal's ions, is 0.43 eV for this value.", "ωB97M-V": 1.71, "PBE0-D3(BJ)": 1.99, "r²SCAN-D4": 1.99, "B2GP-PLYP-D3(BJ)": 2.05, "CCSD(T)": 1.74}, {"member": "e⁻ + TaO(NH2)2 → TaO(NH2)⁻ + NH2 (X = NH2, amido)", "ωB97M-V": 3.61, "PBE0-D3(BJ)": 3.66, "r²SCAN-D4": 3.69, "B2GP-PLYP-D3(BJ)": 3.67, "CCSD(T)": 3.49}, {"member": "e⁻ + TaO(OH)2 → TaO(OH)⁻ + OH (X = OH, hydroxo)", "ωB97M-V": 4.32, "PBE0-D3(BJ)": 4.36, "r²SCAN-D4": 4.45, "B2GP-PLYP-D3(BJ)": 4.41, "CCSD(T)": 4.27}, {"member": "e⁻ + TaO(OMe)2 → TaO(OMe)⁻ + OCH3 (X = OMe, methoxo)", "ωB97M-V": 3.87, "PBE0-D3(BJ)": 3.89, "r²SCAN-D4": 3.95, "B2GP-PLYP-D3(BJ)": 4.08, "CCSD(T)": 3.92}], "agreement": {"margin": 0.05, "all methods": {"on_each_member's_sign": {"agree": 9, "disagree": 0}, "on_each_pair's_order": {"agree": 35, "disagree": 1}}, "PBE0-D3(BJ) against ωB97M-V": {"on_each_member's_sign": {"agree": 9, "disagree": 0}, "on_each_pair's_order": {"agree": 35, "disagree": 1}, "mean_difference": 0.0922, "mean_absolute_difference_as_percent_of_the_mean_size": 3.2, "mean_absolute_difference_in_changes_between_members_as_percent_of_their_mean_size": 8.5}, "r²SCAN-D4 against ωB97M-V": {"on_each_member's_sign": {"agree": 9, "disagree": 0}, "on_each_pair's_order": {"agree": 35, "disagree": 0, "too_close_to_tell": 1}, "mean_difference": 0.157, "mean_absolute_difference_as_percent_of_the_mean_size": 5.2, "mean_absolute_difference_in_changes_between_members_as_percent_of_their_mean_size": 10.2}, "B2GP-PLYP-D3(BJ) against ωB97M-V": {"on_each_member's_sign": {"agree": 9, "disagree": 0}, "on_each_pair's_order": {"agree": 35, "disagree": 0, "too_close_to_tell": 1}, "mean_difference": 0.137, "mean_absolute_difference_as_percent_of_the_mean_size": 4.3, "mean_absolute_difference_in_changes_between_members_as_percent_of_their_mean_size": 8.8}, "CCSD(T) against ωB97M-V": {"on_each_member's_sign": {"agree": 9, "disagree": 0}, "on_each_pair's_order": {"agree": 36, "disagree": 0}, "mean_difference": -0.0567, "mean_absolute_difference_as_percent_of_the_mean_size": 2.4, "mean_absolute_difference_in_changes_between_members_as_percent_of_their_mean_size": 7.3}}}]}